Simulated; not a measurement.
{"formula": "HgCd2Se3", "space_group": "Cc", "property": "point defect", "of": {"defect": "Hg on Cd's site", "site": ["Cd", "4a", 0.4986, 0.083, 0.5007]}, "method": {"name": "HSE06 supercell at one k-point, with the atoms held where r²SCAN+rVV10 left them after a search in PBEsol, and corrected for its size", "program": "VASP 6.6.1, with our DFT code for the band gap and the permittivities, and pydefect 0.10.1 for the correction", "known_error": "This sort of defect wasn't checked systematically, but donors' levels deeper than 0.1 eV were 0.3 eV from measured ones on average, and anion vacancies' 0.5 eV."}, "notes": ["Charges from +2 to −2 were calculated, in a supercell of 48 atoms whose images lie 11.4 Å apart. There, at one mean-value k-point, away from Γ, VASP relaxed 15 defect structures with PBEsol, and then, with r²SCAN+rVV10, the best at each charge that the defect held. A relaxation stops, often at its first step in the second functional, once it is predicted to gain under 4 meV more in the first or 8 meV in the second, and that gain is counted. One that runs out of steps may have up to 50 meV left. The size correction (after Kumagai and Oba) uses a static permittivity of 12.6 to 13.7 by axis, from our DFT code's perturbation theory with r²SCAN. That functional gives this crystal a direct gap of only 0.48 eV, so the permittivity is a rough one, from a coarse k-mesh that avoids the points of high symmetry. Of two sites it is on the one that is lowest at a charge of 0, by 0.00 eV in PBEsol. Its other charges were started only there, and on another site its levels may differ.", "An electron that might trap itself beside it wasn't sought. Only the nearest neighbours are listed, so longer bonds may be left out.", "The remaining notes are on the crystal's structure and ground state.", "With spin–orbit coupling a gap in r²SCAN+rVV10 is usually too narrow, so it needn't be nearer the real one than the gap without."], "caution": "The crystal's structure or ground state is in some doubt; see the notes after the results.", "structure": {"cell": {"a": 7.488, "b": 12.97, "c": 7.495, "beta": 109.52}, "sites": [["Hg", "4a", 0, 0.0839, 0], ["Cd", "4a", 0.0005, 0.25, 0.5007], ["Cd", "4a", 0.4986, 0.083, 0.5007], ["Se", "4a", 0.3732, 0.4159, 0.1234], ["Se", "4a", 0.3744, 0.2486, 0.627], ["Se", "4a", 0.3773, 0.0836, 0.127]], "relaxed_in": "r²SCAN+rVV10", "starting_structure": "a calculated one from the Alexandria database"}, "values": {"host_band_gap_eV": 0.94, "stable_charges": [0], "transition_levels": []}, "ground_state": {"method": "r²SCAN+rVV10", "program": "our DFT code", "energy_above_hull_meV_per_atom": 12, "magnetic_order": "none"}, "notes_on_the_results": {"notes": ["VASP then ran HSE06 on one of the defect's structures and on the perfect cell, with the atoms held. Those are the states that were stable in r²SCAN or might become so, and the hybrid hasn't tested any other charge. The valence-band top is the perfect cell's highest level, moved by r²SCAN's step from its k-point to the true top, and the gap of 0.9 eV is HSE06's by our DFT code. These values leave out spin–orbit coupling, which narrows the ground state's gap by 0.10 eV.", "The defect is neutral at every Fermi level, with no level found in the gap. No positive state was found to be stable in the gap. No negative state was found to be stable in the gap.", "Counting from the valence-band top, the study from r²SCAN+rVV10's energies, in the same gap, has no level in the gap.", "At a charge of 0, it has 4 Se at 2.65 to 2.67 Å, where Cd had 4 Se at 2.64 Å.", "The remaining notes are on the crystal's structure and ground state.", "In r²SCAN+rVV10, a gap as narrow as this crystal's is often half the real one, or less."]}, "run_times": {"this_property": ["Our DFT code, r²SCAN single point, 2 runs (12 atoms): 16 s (3×3×3 k-mesh) and 46 s (5×5×5 k-mesh) on 4 vCPUs (AMD EPYC).", "Our DFT code, r²SCAN single point with band energies (12 atoms, 84 k-points, bands at 136 k-points): 34 s on 16 vCPUs (AMD EPYC).", "Our DFT code, r²SCAN single point with band energies, 2 runs (12 atoms): 28 s (63 k-points, bands at 4 k-points) and 34 s (84 k-points, bands at 5 k-points) on 4 vCPUs (AMD EPYC).", "Our DFT code, HSE06 single point (12 atoms, 60 k-points): 2.1 min on 32 vCPUs (AMD EPYC).", "Our DFT code, r²SCAN DFPT permittivity and Born charges with their ground state (12 atoms, 3×3×3 k-mesh): 4.6 min on 16 vCPUs (AMD EPYC).", "Our DFT code, r²SCAN DFPT Γ-point phonons with their ground state (12 atoms, 3×3×3 k-mesh): 34 min on 16 vCPUs (AMD EPYC).", "pydefect, finite-size charge corrections, 13 runs: 1 to 2 s each on 4 vCPUs, summing to 25 s.", "Its runs, timed or not, include those on the perfect crystal, and the semilocal search for the defect's structures."]}}